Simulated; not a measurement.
{"reaction": "BiH2(OH) → BiH2 + OH", "what": "Loss of OH from dihydrido(hydroxo)bismuth as a radical, in the gas", "ligands": {"OH": "hydroxo"}, "about": "Each species is calculated as one uncharged molecule in vacuum, in its lowest form found, whatever its form in a real solid, liquid or vapour. Molecules are chosen to fill series, and some have never been made.", "series": ["Loss of OH from MH2(OH) as a radical, in the gas", "Loss of X from BiH2X as a radical, in the gas", "Loss of OH from Bi(OH)Z2 as a radical, in the gas"], "method": {"program": "The DFT code, in Gaussian basis sets, with all electrons and scalar relativity (X2C).", "structures": "Shapes, conformers and spins were searched with the learned potential OrbMol-v2. The lowest few of each spin were then relaxed in PBE0-D3(BJ), which also gave the harmonic vibrations. That used x2c-TZVPPall on C and H, and the energies' basis on other atoms.", "energies": "Single points on those structures, each with a search for lower electronic states, in x2c-TZVPPall (quadruple zeta from K on) with added diffuse functions, and with no counterpoise correction. Open shells are unrestricted, and so is a singlet where that lowers it. Each species has the spin that is lowest in ωB97M-V, which is the main method. ωB97M(2) is a double hybrid.", "CCSD(T)": "On restricted Hartree–Fock orbitals, in x2c-TZVPPall, plus MP2's change on going to x2c-QZVPPall with added diffuse functions. Hf to Hg instead have cc-pwCVTZ-PP and cc-pwCVQZ-PP, with core potentials. The valence is correlated, with any shells just under it, and the rest is frozen. It isn't extrapolated to a complete basis.", "thermal_terms": "An ideal gas at 1 bar, of rigid rotors with PBE0-D3(BJ)'s unscaled harmonic vibrations. The entropy of modes under about 100 cm⁻¹ is damped by Grimme's formula. Only one conformer counts, so entropies and free energies of floppy molecules are rough. All the methods share these terms, and the spin–orbit shift.", "charges_and_bond_orders": "Intrinsic charges and spin populations come from the DFT code's own form of intrinsic atomic orbitals, and bond orders are Wiberg–Mayer indices in similar orbitals.", "spin_orbit_coupling": "Its shift is that of self-consistent two-component PBE0, in a triple-zeta basis with spin–orbit core potentials on heavy atoms. A light degenerate radical has its first-order lowering instead, and a free F, Cl or Br atom has its hydride's shift plus that lowering (an atom's from the DFT code's built-in PBE atom)."}, "check_against_measurements": "This reaction counts as unchecked, as the check had too few cases like it. On 36 measured main-group bond enthalpies (nearly all to H, halogens or alkyls, and none of them to Ga or In), ωB97M-V is off by a mean of 10 kJ/mol (3.1%), and passes the marks that were set beforehand.", "check_of_the_search": "Of 139 random reactions that were searched again, with 2.5 times the effort and other random starts, 0 of 263 species and 2 of 32 saddles came out over 4 kJ/mol lower. The largest fall in a barrier was 41 kJ/mol (13%). The reaction enthalpies moved by a mean of 0.1 kJ/mol (0.04%). That leaves out 1 whose repeat hadn't ended.", "products_less_reactants": {"enthalpy_at_298_K_kJ_per_mol": {"ωB97M-V": 276.8, "PBE0-D3(BJ)": 272.1, "r²SCAN-D4": 273.5, "ωB97M(2)": 283.6, "CCSD(T)": 278.0}, "agreement": "The 5 values agree on its sign. They span 11 kJ/mol, or 4% of ωB97M-V's.", "its_parts_kJ_per_mol": {"ωB97M-V electronic energy": 299.3, "spin–orbit shift": -11.4, "PBE0-D3(BJ) zero-point energy": -17.4, "heating to 298 K": 6.4}, "PBE0-D3(BJ)_entropy_at_298_K_J_per_mol_K": 141, "ωB97M-V_Gibbs_energy_at_1_bar_kJ_per_mol": {"298 K": 235, "500 K": 206, "700 K": 178}, "D3(BJ)_dispersion's_part_of_PBE0's_value_kJ_per_mol": 3.2}, "the_broken_bond_in_PBE0-D3(BJ)": {"ligand": "OH", "distances_Å": {"Bi–O": 2.073}, "bond_order": 0.78, "relaxed_force_constant_N_per_m": 271, "ligand's_intrinsic_charge_e": -0.48, "ligand's_Bader_charge_e": -0.59, "electronic_energy_to_part_the_unrelaxed_fragments_kJ_per_mol": 294, "their_relaxation_afterwards_kJ_per_mol": {"the rest": 0, "the ligand": 0}}, "ceilings_on_the_rate": {"method": "A rough ceiling, as no path was searched: the equilibrium constant, times the rate at which the two products would rejoin if every collision of hard spheres 5 Å across did so, and at most kT/h. A barrier to rejoining, a change of spin or the need to line up makes the real rate lower, perhaps by powers of ten. It's the forward rate alone, in the high-pressure limit, so a small molecule at a reactor's pressure can be far slower, and a surface far faster. The rates aren't checked against measurements, and an error of 10 kJ/mol changes one 8-fold at 300 °C. The methods share their entropies, whose error can be tenfold too, and isn't in the spread.", "200 °C": {"log10_of_the_rate_per_s": {"ωB97M-V": -13.2, "PBE0-D3(BJ)": -12.7, "r²SCAN-D4": -12.8, "ωB97M(2)": -13.9, "CCSD(T)": -13.3}, "spread_across_methods_in_powers_of_ten": 1.3, "in_ωB97M-V": {"set_by": "the products' parting", "ΔH_kJ_per_mol": 277, "log10_of_the_prefactor_of_exp(−ΔH/RT)_per_s": 17.4}}, "300 °C": {"log10_of_the_rate_per_s": {"ωB97M-V": -7.9, "PBE0-D3(BJ)": -7.5, "r²SCAN-D4": -7.6, "ωB97M(2)": -8.5, "CCSD(T)": -8.0}, "spread_across_methods_in_powers_of_ten": 1.0, "in_ωB97M-V": {"set_by": "the products' parting", "ΔH_kJ_per_mol": 277, "log10_of_the_prefactor_of_exp(−ΔH/RT)_per_s": 17.3}}, "400 °C": {"log10_of_the_rate_per_s": {"ωB97M-V": -4.2, "PBE0-D3(BJ)": -3.8, "r²SCAN-D4": -3.9, "ωB97M(2)": -4.7, "CCSD(T)": -4.3}, "spread_across_methods_in_powers_of_ten": 0.9, "in_ωB97M-V": {"set_by": "the products' parting", "ΔH_kJ_per_mol": 276, "log10_of_the_prefactor_of_exp(−ΔH/RT)_per_s": 17.2}}}, "species": [{"species": "BiH2(OH)", "name": "dihydrido(hydroxo)bismuth", "formula": "H3BiO", "spin": "singlet", "starts_relaxed": {"by the learned potential": 24, "by DFT, until clearly higher": 4}, "in_PBE0-D3(BJ)": {"bonds_to_the_centre": [{"ligand": "H", "count": 2, "distances_Å": {"Bi–H": 1.801}, "bond_order": 0.95, "relaxed_force_constant_N_per_m": 188, "ligand's_intrinsic_charge_e": -0.13}, {"ligand": "OH", "count": 1, "distances_Å": {"Bi–O": 2.073}, "bond_order": 0.78, "relaxed_force_constant_N_per_m": 271, "ligand's_intrinsic_charge_e": -0.48}], "angles_degrees": {"H–Bi–H": [89], "H–Bi–O": [96]}, "centre's_charge_e": {"intrinsic": 0.74, "Bader": 1.21}, "dipole_moment_D": 1.77, "highest_filled_level_eV": -7.94, "orbital_gap_eV": 6.62, "zero_point_energy_kJ_per_mol": 66.4, "entropy_at_298_K_J_per_mol_K": 285, "strongest_harmonic_infrared_bands_[cm⁻¹,km/mol]": [[226, 98], [549, 110], [592, 33], [1789, 565], [3902, 65]], "atoms_Å": "Bi 0.000 0.000 0.000; H -0.002 1.415 1.114; H -1.517 -0.576 0.779; O 1.277 -1.163 1.145; H 1.030 -1.137 2.072"}}, {"species": "BiH2", "name": "bismuth dihydride", "formula": "H2Bi", "spin": "doublet", "⟨S²⟩_in_ωB97M-V": 0.753, "starts_relaxed": {"by the learned potential": 8, "by DFT, until clearly higher": 3}, "in_PBE0-D3(BJ)": {"bonds_to_the_centre": [{"ligand": "H", "count": 2, "distances_Å": {"Bi–H": 1.788}, "bond_order": 0.99, "relaxed_force_constant_N_per_m": 197, "ligand's_intrinsic_charge_e": -0.09}], "angles_degrees": {"H–Bi–H": [90]}, "centre's_charge_e": {"intrinsic": 0.19, "Bader": 0.57}, "centre's_intrinsic_spin_population": 1.06, "dipole_moment_D": 0.89, "highest_filled_level_eV": -6.08, "orbital_gap_eV": 3.09, "zero_point_energy_kJ_per_mol": 26.5, "entropy_at_298_K_J_per_mol_K": 243, "strongest_harmonic_infrared_bands_[cm⁻¹,km/mol]": [[773, 23], [1827, 461]], "atoms_Å": "Bi 0.000 0.000 0.000; H -1.733 -0.134 -0.418; H 0.311 -1.560 -0.816"}}, {"species": "OH", "name": "hydroxyl radical", "formula": "HO", "smiles": "[OH]", "spin": "doublet", "⟨S²⟩_in_ωB97M-V": 0.753}], "run_times": ["search over shapes, conformers and spins, with the learned potential OrbMol-v2, 3 runs (2 to 5 atoms): 12 to 25 s each on 4 vCPUs (AMD EPYC, Intel Xeon).", "PBE0-D3(BJ) relaxations and vibrations, in the DFT code, 3 runs (2 to 5 atoms): 5 to 105 s each on 4 vCPUs (AMD EPYC).", "single points in four functionals, with PBE0's charges and bond orders, in the DFT code, 3 runs (2 to 5 atoms): 8 to 47 s each on 4 vCPUs (AMD EPYC).", "PBE0 single points without and with spin–orbit coupling, in the DFT code, 3 runs (2 to 5 atoms): 3 to 5 s each on 4 vCPUs (AMD EPYC).", "CCSD(T) in a triple-zeta basis, and MP2 in a quadruple-zeta one, in the DFT code (5 atoms): 17 s on 8 vCPUs (AMD EPYC).", "CCSD(T) in a triple-zeta basis, and MP2 in a quadruple-zeta one, in the DFT code, 2 runs (2 to 3 atoms): 3 to 8 s each on 4 vCPUs (AMD EPYC).", "PBE0-D3(BJ) single points of the two unrelaxed fragments, in the DFT code (3 atoms): 8 s on 4 vCPUs (AMD EPYC)."]}